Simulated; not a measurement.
{"property": "adsorption energy", "adsorbate": "SiH2I2", "adsorbate_name": "diiodosilane", "adsorbate_formula": "H2I2Si", "surface": "bare Mo(110)", "series": ["Adsorption of the disubstituted silanes, SiH2X2, on bare Mo(110), changing the group X", "Adsorption of SiH2I2 on the close-packed faces of bare metals, changing the metal", "Adsorption of SiH2I2 on the metals, nitrides and oxides that meet in selective deposition, changing the surface"], "definition": "The energy of the slab with one adsorbate, less those of the relaxed clean slab and the free adsorbate, so that a negative one means binding. It has no zero-point, thermal or spin–orbit term.", "method": "Plane-wave PAW DFT, with a dipole correction and Gaussian smearing of 0.2 eV, extrapolated to none. r²SCAN+rVV10 relaxed the slabs at a cutoff of 570 eV with a Γ-centred 3×3 mesh. rev-vdW-DF2 and vdW-DF2 each relaxed the lowest structure and its references again, with no search of its own (so a looser form may be lower in it) and with the slab scaled to its own lattice, at 510 eV (570 for vdW-DF2). The free adsorbate is in a box, at Γ with 0.01 eV of smearing. The DFT code's cutoffs are the middle of a smooth edge, and its single points have its search for lower electronic states. The slab's runs have no spin.", "slab": "The slab was cut from the bulk crystal, with 4 atomic layers. The lowest 2 are held at the bulk's places. Its cell has 64 Mo, and one adsorbate on one side, which is 0.89 per nm².", "search": "The learned potential PET-MAD with D3 and another learned potential proposed poses from 208 starts and 48 further moves. DFT took a few steps in 13 trials, and went on to relax 6. The search was for the whole molecule, and didn't look for its reactions, whose products may lie much lower. Starts were put in contact, so a barrier may lie between the gas and a structure here.", "known_errors": "Against 21 measured energies of atoms, CH₃, CO and NO on late transition metals, most at a higher coverage than ours, r²SCAN+rVV10 failed our check. It missed them by 0.55 eV on average (23% of their mean), always binding too strongly, and changes between like cases by 0.14 eV (38%). The other methods' errors in the energies were 20% in rev-vdW-DF2, 8% in vdW-DF2 and 8% in RPBE. For CO and NO alone r²SCAN+rVV10's error was 51%, and it put CO on another site on 4 of 5 metals where it is measured on top. None of those adsorbates had Si. Against the RPA on its own structures, on Cu, Ru, Mo and TiN, r²SCAN+rVV10 bound molecules more strongly by 0.42 eV on average (44%, in 38 cases), and atoms and radicals by 0.45 eV (12%, in 17). rev-vdW-DF2 did so by 21% and 13%. In 70 random cases, two searches that were at least as thorough as this one differed by over 0.05 eV in five (by up to 1.2 eV, or about 50%), and in a sixth only one of them found a minimum with the molecule whole. So a lower structure is missed in a few per cent or more. In 25 cases, 1.3 to 2 times the area moved the energy by 0.02 eV on average (1%), and 0.19 at most. On ten metallic faces two more held layers moved CO's and O's energies by 0.06 eV on average (2%), and by 0.13 at most.", "outcome": "No start stayed whole when DFT relaxed it, even one that began with no bond to the surface, so there is no value for the whole adsorbate. The rest is for the lowest product of those starts or of the same at other sites, which needn't be the lowest that there is.", "energy_of_that_product_eV": {"r²SCAN+rVV10": -7.3, "rev-vdW-DF2": -6.68, "vdW-DF2": -5.01}, "agreement": "The 3 functionals agree on the sign. They span 2.29 eV, or 31% of r²SCAN+rVV10's value.", "in_r²SCAN+rVV10": {"geometry": {"about": "A bond here is a distance within 0.4 Å of the sum of two covalent radii, or 0.3 Å with H.", "binding": "It is split into Si (bonded to the surface's Mo), 2 × H (bonded to the surface's Mo) and 2 × I (bonded to the surface's Mo). Within the adsorbate 2 Si–H and 2 I–Si bonds opened.", "bonds_to_the_surface": {"adsorbate Si (which had bonds to 2 H and 2 I) to surface Mo": {"ang": [2.43, 2.43, 2.71, 2.81], "bond_index_ICOBI": [0.77, 0.77, 0.46, 0.39]}, "adsorbate I (which had bonds to 1 Si) to surface Mo": {"ang": [2.82, 2.82, 2.83, 2.83, 2.92, 2.94], "bond_index_ICOBI": [0.34, 0.34, 0.33, 0.33, 0.31, 0.29]}, "adsorbate H (which had bonds to 1 Si) to surface Mo": {"ang": [1.93, 1.93, 1.99, 1.99, 2.01, 2.01], "bond_index_ICOBI": [0.26, 0.26, 0.23, 0.23, 0.22, 0.22]}}, "height_of_its_lowest_Si_over_the_outermost_Mo_ang": 1.82, "largest_move_in_the_slab_but_for_H_ang": {"Mo": 0.15}, "shortest_distance_to_its_periodic_images_ang": 4.76}, "rVV10's_term_within_the_whole_eV": -0.74, "bader_charges_e": {"net_on_the_adsorbate's_atoms": -2.22, "at_its_closest_bonds_before_and_after": {"adsorbate I (which had bonds to 1 Si)": [-0.59, -0.44], "adsorbate H (which had bonds to 1 Si)": [-0.67, -0.49], "adsorbate Si (which had bonds to 2 H and 2 I)": [2.51, -0.35], "surface Mo": [-0.07, 0.13]}}, "dipole_of_the_free_adsorbate_debye": 0.78, "work_function_clean_and_covered_eV": [4.74, 4.4], "d_band_centre_of_the_clean_site_from_the_fermi_level_eV": {"Mo": -0.22}, "other_relaxed_structures": [{"binding": "It is split into SiH (bonded to the surface's Mo), H (bonded to the surface's Mo) and 2 × I (bonded to the surface's Mo). Within the adsorbate 1 Si–H and 2 I–Si bonds opened.", "energy_from_the_same_zero_eV": -6.73}], "structure": {"about": "In Å, from the slab's nearest atom, with z along the outward normal.", "cell_ang": [[10.891, 0.0, 0.0], [-3.63, 10.268, 0.0], [0.0, 0.0, 28.0]], "adsorbate": ["Si -3.71 -1.25 1.85", "H -4.97 -4.29 1.11", "H -1.26 0.96 1.11", "I 0.28 -4.07 2.31", "I -7.57 1.49 2.29"], "nearest_atoms_of_the_slab": ["Mo 0.00 0.00 0.00", "Mo -3.65 -5.16 0.00", "Mo -6.42 -5.13 0.03", "Mo -0.95 2.60 0.03", "Mo -4.62 -2.61 0.06", "Mo -2.72 0.07 0.06", "Mo -5.43 -0.03 0.15", "Mo -1.91 -2.52 0.11", "Mo -6.36 2.56 -0.01", "Mo -8.19 -0.01 -0.01", "Mo -0.98 -5.11 0.00", "Mo 0.84 -2.53 0.00", "Mo 1.83 -5.16 0.09", "Mo -9.13 2.59 0.06", "Mo -7.33 -2.54 -0.01", "Mo -3.70 2.60 -0.01", "Mo -5.49 -3.86 -2.15", "Mo -1.84 1.30 -2.15", "Mo 0.88 1.29 -2.11", "Mo -4.57 -6.42 -2.11"]}}, "as_the_other_functionals_relaxed_it": {"rev-vdW-DF2": {"lattice_longer_by_percent": 0.1, "bond_from_its_Si_to_Mo_ang": 2.45}, "vdW-DF2": {"lattice_longer_by_percent": 2.7, "bond_from_its_Si_to_Mo_ang": 2.49}}, "orbital_levels_from_the_vacuum_eV": {"about": "An empty level within 1.2 eV of the vacuum is left out.", "r²SCAN+rVV10": {"free_adsorbate": {"highest_filled": -6.93, "lowest_empty": -2.03}}}, "runs_below": "They are those on the slab with its adsorbate, and any that ran out of memory. The references' had like inputs, and are left out with their warnings. The first steps were stopped after six on purpose, which the DFT code can call a failure.", "run_times": ["relaxations with a learned potential, and not DFT (69 atoms): 21 s on one shared H100.", "search for poses with the learned potential PET-MAD-S 1.6.0 and D3 (69 atoms): 1,070 s on 16 vCPUs (AMD EPYC).", "r²SCAN+rVV10 first steps from several poses in the DFT code, 4 runs (69 atoms): 848 to 2,905 s each on 8 vCPUs (AMD EPYC, Intel Xeon).", "r²SCAN+rVV10 relaxation, 6 runs (69 atoms): 664 to 1,721 s each on 8 vCPUs (AMD EPYC, Intel Xeon).", "run in the DFT code that needed more memory, 2 runs: 310 to 416 s each on 8 vCPUs (AMD EPYC).", "r²SCAN+rVV10 single point (69 atoms): 1,257 s on 16 vCPUs (Intel Xeon).", "r²SCAN+rVV10 single point (69 atoms): 462 s on 8 vCPUs (AMD EPYC).", "rev-vdW-DF2 relaxation (69 atoms): 187 s on 8 vCPUs (AMD EPYC).", "rev-vdW-DF2 single point (69 atoms): 80 s on 8 vCPUs (AMD EPYC).", "vdW-DF2 relaxation (69 atoms): 335 s on 8 vCPUs (AMD EPYC).", "vdW-DF2 single point (69 atoms): 76 s on 16 vCPUs (AMD EPYC)."]}